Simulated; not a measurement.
{"formula": "Y2OS2", "space_group": "P2_1/c", "property": "vacancy", "of": {"defect": "Y vacancy", "site": ["Y", "4e", 0.3612, 0.5541, 0.2497], "charge": 0}, "method": {"name": "r²SCAN supercell, relaxed in a fixed cell", "program": "dft", "known_error": "In 25 pure metals the vacancy's energy was 0.3 eV from the measured one on average and up to 1.1 eV off, and five vacancies other than O's in compounds with a gap were 0.2 to 1.1 eV too low; no alloy or metallic compound was checked, and of magnetic compounds only two oxides, whose O vacancies were 0.3 and 0.9 eV too high."}, "notes": ["It is in a supercell of 80 atoms that repeats every 12.0 Å.", "In the compound the chemical potential of Y is at most its element's, and wherever it is lower, the vacancy costs less by as much.", "Only the neutral defect was calculated, though in a crystal with a gap a charged one may cost less.", "An element's sites are numbered in the order in which the structure lists them.", "The remaining notes are on the crystal's structure and ground state.", "The gap in r²SCAN is typically 20 to 30% too narrow, by our tests."], "caution": "Some of these results are doubtful; see the notes after them.", "structure": {"cell": {"a": 8.282, "b": 6.89, "c": 6.866, "beta": 99.48}, "sites": [["Y", "4e", 0.0757, 0.1444, 0.3217], ["Y", "4e", 0.3612, 0.5541, 0.2497], ["O", "4e", 0.1166, 0.0872, 0.6494], ["S", "4e", 0.1801, 0.6335, 0.5758], ["S", "4e", 0.4241, 0.2234, 0.4694]], "relaxed_in": "r²SCAN", "starting_structure": "a measured one from the Crystallography Open Database"}, "values": {"formation_energy_with_its_atom_put_in_its_element_eV": 9.63, "the_same_with_no_atom_moved_eV": 11.08, "element_as": "hcp Y (space group P6_3/mmc, ferromagnetic in r²SCAN, unlike the real metal; the moments lower that metal by about 40 meV per Y atom)", "change_of_net_moment_muB": 1.0}, "ground_state": {"method": "r²SCAN", "program": "dft", "energy_above_hull_meV_per_atom": 11, "magnetic_order": "none"}, "notes_on_the_results": {"notes": ["Of the sites that DFT relaxed, the cheapest is Y2.", "Relaxing moves the nearest atom, O, by 0.22 Å outwards. The distances that shorten by 0.4 Å or more, to under 3.6 Å, are 1 S–S from 3.49 to 2.07 Å and 1 S–S from 3.45 to 2.96 Å. One further S atom moves by 1.5 Å.", "The crystal's gap in r²SCAN is 2.95 eV, and the vacancy leaves 1.0 empty states in it, about 0.5 eV above the valence band, and 2.0 empty states in it, about 2.5 eV above the valence band.", "Many real oxides, nitrides and halides trap a hole on one or two anions beside a cation's vacancy, and a functional without exact exchange tends to spread it. So such a vacancy's empty levels may lie much deeper in the gap, and nothing here shows that it is a shallow acceptor.", "A learned potential (PET-OMat) gave DFT its first guesses. It also pushed the atoms around this vacancy to look for other minima, and the lowest that it reached in that way led DFT to the form that counts. Such a search can miss a still lower one. Eight further starting structures for DFT, on one of the sites, had a new bond between two of the vacancy's anions, or one anion moved into the empty site. Those gave no clearly lower form. Also relaxed: Y2 from a starting structure with bonded anions, 0.10 eV higher (its largest move is S's 1.03 Å and its shortest new contact is S–S at 2.10 Å); Y2 from a starting structure with bonded anions, 0.16 eV higher (its largest move is S's 1.55 Å and its shortest new contact is S–S at 2.07 Å); Y2 from a starting structure with bonded anions, 0.27 eV higher (its largest move is S's 1.05 Å and its shortest new contact is S–S at 2.06 Å); Y2 from its first guess, 0.72 eV higher; Y2 from a starting structure with bonded anions, 0.83 eV higher; Y1, 1.24 eV higher."]}, "run_times": {"this_property": ["The learned potential PET-OMat, relaxations of a supercell with a vacancy (79 atoms, 2 defect positions): 70 s on 16 vCPUs (AMD EPYC).", "r²SCAN relaxation in a fixed cell, 25 runs (4 k-points): from 24 s (79 atoms, 5 steps) to 93 s (79 atoms, spin-polarised, 10 steps) on 16 vCPUs (AMD EPYC), summing to 23 min.", "r²SCAN single point, 32 runs (79 atoms): from 16 s (4 k-points) to 73 s (12 k-points, spin-polarised) on 16 vCPUs (AMD EPYC), summing to 21 min.", "r²SCAN single point, 2 runs (20 atoms): 12 s (16 k-points) and 21 s (48 k-points) on 4 vCPUs (AMD EPYC).", "Together these used 12 vCPU-hours.", "Its runs, timed or not, include those on the perfect crystal, but not any shared ones behind its element's energy."]}}